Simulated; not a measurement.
{"formula": "RbAu5", "space_group": "P6/mmm", "property": "Seebeck coefficient against doping and temperature", "of": {"carriers": "holes"}, "method": {"name": "Boltzmann equation at a constant relaxation time, on r²SCAN's bands with spin–orbit coupling", "program": "The DFT code and BoltzTraP2 26.3.1", "known_error": "In our tests on six undoped semimetals at 300 K, it had the wrong sign in four, and missed the measured coefficients by 9 to 177 μV/K. In later tests with the DFT code on ScAs and WSi₂, whose bands overlap by over 1 eV, it had the right signs, and missed their small coefficients by up to 7 μV/K. Our only test on a doped crystal whose bands overlap by over 0.1 eV in r²SCAN was Cu₃SbSe₄, which is really a semiconductor, and there it missed measured coefficients by up to 340 μV/K."}, "notes": ["Each mass is that of one parabolic band with as many holes and the same conductivity or Seebeck coefficient. Those are of the holes alone, and count the undoped crystal's own among them.", "The values without an axis are for grains of all orientations side by side.", "While one sign of carrier conducts, the coefficient depends on how the relaxation time changes with energy, and not on its length. The second set of values has scattering in proportion to the density of states, which in doped crystals missed measurements by more, nearly always falling short, and sometimes had the wrong sign. Among undoped semimetals it had the measured sign in CoSi, NbP, NbAs, TaAs and ScAs, but on r²SCAN's bands not in Fe₂VAl.", "Doping only moves the Fermi level in the static crystal's bands, which is crude at 10²¹ per cm³. Phonon drag and polarons are left out, and whether the crystal can be so doped or so heated isn't calculated."], "caution": "Some of these results are doubtful; see the notes after them.", "structure": {"cell": {"a": 5.843, "c": 4.461}, "sites": [["Rb", "1a", 0, 0, 0], ["Au", "2c", "1/3", "2/3", 0], ["Au", "3g", 0.5, 0, 0.5]], "relaxed_in": "r²SCAN", "starting_structure": "a measured one from the Crystallography Open Database"}, "values": {"seebeck_coefficient_microvolt_per_K": null}, "ground_state": {"method": "r²SCAN", "program": "dft", "energy_above_hull_meV_per_atom": 0, "magnetic_order": "none"}, "notes_on_the_results": {"notes": ["The interpolation puts a band edge 40 meV beyond every calculated level, which is more than our check allows. So the figures are only a guide, and aren't counted as this crystal's values.", "The undoped crystal's own electrons and holes change the coefficient by 10 μV/K or more up to 10²¹ per cm³ at 300 K, up to 10²¹ at 600 K and up to 10²¹ at 900 K, and the second set's often at heavier doping and lower temperature too. Those values, of which some even have their sign reversed, hang on the overlap, and on giving electrons and holes the same relaxation time. r²SCAN can close a real gap.", "The bands have an overlap of 1.55 eV, against an overlap of 1.91 eV without spin–orbit coupling. A narrow gap or an overlap can change much with the method, and these results with it.", "Within 0.3 eV of their top, the valence bands have maxima at a point near k = (0, 0, 0.04) (2 valleys). Here k is in the reciprocal axes of the conventional cell. Valleys with a barrier of under 15 meV between them count as one.", "BoltzTraP2 interpolated the bands from 744 k-points that symmetry leaves distinct, and misses further points in and around the overlap by about 11 meV.", "If the real crystal has a gap, even HSE06 may leave it too narrow or closed, since the structure was relaxed without one, which can move the bonds that set it.", "The undoped values hang on the overlap, and the coefficient above all on the assumption that electrons and holes have the same relaxation time. At 300, 600 and 900 K the two sets disagree even in its sign, so the bands alone don't settle it.", "No doping that was calculated gives the coefficient the carriers' own sign, so they have no power factor."]}, "run_times": {"this_property": ["r²SCAN+SOC single point with band energies, 4 runs (6 atoms, 441 k-points): from 13 s (bands at 40 k-points) to 39 s (bands at 255 k-points) on 16 vCPUs (Intel Xeon), summing to 2.0 min.", "BoltzTraP2, band interpolation and Boltzmann transport (6 atoms, 7 bands, 744 irreducible k-points): 40 s on 4 vCPUs (AMD EPYC).", "BoltzTraP2, band interpolation and search for valleys (6 atoms, 7 bands, 744 irreducible k-points): 31 s on 4 vCPUs (AMD EPYC).", "Together these used 38 vCPU-minutes."]}}